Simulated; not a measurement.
{"formula": "YFePdGe2", "space_group": "I-4m2", "property": "relaxed structure and formation energy", "method": {"name": "r²SCAN", "program": "dft", "known_error": "On magnetic metals in our tests, it missed measured formation enthalpies by 0.08 eV per atom and volumes by 2% on average. Its competing phases and elements may have used any of our builds. Put on one zero, their energies agreed within 0.13 meV per atom in nine of ten, but about one magnetic run in fifty ended in another state."}, "notes": ["A learned potential took the relaxation's first steps, and DFT finished it. No distortion of lower symmetry was looked for, except any that an order of spins or orbitals brings, so the crystal may be unstable against one.", "The hull is built from a list of measured and predicted phases of these elements, in the same method. Most of those were relaxed by a learned potential and then loosely by DFT, which in a few left the potential's cell as it was.", "In our tests the cohesive energies of 22 transition metals missed by 0.4 eV per atom on average, and a compound carries its elements' errors in proportion.", "The states at the Fermi level are averaged over about 0.1 eV.", "Our list of phases has no other structure of this formula, so none was compared.", "r²SCAN puts the magnetic metals Cr, Fe and Co too low in energy beside many of their compounds, so one that has been made can seem unstable, most of all where that element is among its competing phases. In our tests, the formation energies of CoSb, Co₂P, Zr₂Co, HfCo₂, FeGe, FeSi and Cr₃Si lay about 0.1 to 0.2 eV per atom above measured ones, but those of Pt's alloys with Cr or Fe (CrPt₃, FePt, FePt₃ and Fe₃Pt) lay about as far below.", "r²SCAN can give a metal moments that are too large, or that the real one lacks, and can choose the wrong order."], "caution": "Some of these results are doubtful; see the notes after them.", "structure": {"cell": {"a": 4.116, "c": 10.39}, "sites": [["Y", "2a", 0, 0, 0], ["Fe", "2c", 0, 0.5, 0.25], ["Pd", "2d", 0, 0.5, 0.75], ["Ge", "4e", 0, 0, 0.3814]], "relaxed_in": "r²SCAN", "before_relaxation": {"source": "a calculated one from the Open Quantum Materials Database", "space_group": "I-4m2", "cell": {"a": 4.168, "c": 10.177}, "sites": [["Y", "2a", 0, 0, 0], ["Fe", "2c", 0, 0.5, 0.25], ["Pd", "2d", 0, 0.5, 0.75], ["Ge", "4e", 0, 0, 0.3767]]}}, "values": {"formation_energy_eV_per_atom": -0.626, "energy_above_hull_meV_per_atom": 36, "cohesive_energy_eV_per_atom": 4.76, "band_gap_eV": 0.0, "states_at_fermi_level_per_eV_per_atom": 0.39, "unenhanced_sommerfeld_coefficient_mJ_per_K2_per_mol_of_atoms": 0.91, "density_g_per_cm3": 7.48, "volume_Å3_per_atom": 17.6, "magnetic_order": "antiferromagnetic", "kind_of_order_is_decided_in_this_method": true, "net_moment_μB_per_formula_unit": 0.0, "dimensions_of_bonding": 3, "is_polar": false, "nearest_neighbours_Å": {"Ge–Ge": 2.46, "Fe–Ge": 2.47, "Pd–Ge": 2.47, "Y–Ge": 3.16}, "neighbours": {"Y": "8 Ge at 3.16 Å, 4 Fe at 3.31 Å and 4 Pd at 3.31 Å", "Fe": "4 Ge at 2.47 Å, 4 Pd at 2.91 Å and 4 Y at 3.31 Å", "Pd": "4 Ge at 2.47 Å, 4 Fe at 2.91 Å and 4 Y at 3.31 Å", "Ge": "1 Ge at 2.46 Å, 2 Fe at 2.47 Å, 2 Pd at 2.47 Å and 4 Y at 3.16 Å"}, "lowest_mixture_of_other_formulas": [{"formula": "Y5Pd4Ge6", "space_group": "Immm", "share_of_atoms": 0.375, "formation_energy_eV_per_atom": -1.002, "structure_is_by_analogy": true}, {"formula": "Fe3Ge", "space_group": "Pm-3m", "share_of_atoms": 0.267, "formation_energy_eV_per_atom": -0.075, "structure_is_from": "the Materials Project"}, {"formula": "YPd2Ge2", "space_group": "I4/mmm", "share_of_atoms": 0.208, "formation_energy_eV_per_atom": -0.837, "structure_is_by_analogy": true}, {"formula": "Y2PdGe6", "space_group": "Cmce", "share_of_atoms": 0.15, "formation_energy_eV_per_atom": -0.611, "structure_is_by_analogy": true}], "energy_above_that_mixture_meV_per_atom": 36}, "notes_on_the_results": {"notes": ["The formation energy is relative to hcp Y (ferromagnetic in r²SCAN, unlike the real metal; the moments lower that metal by about 40 meV per Y atom), ferromagnetic bcc Fe, fcc Pd (ferromagnetic in r²SCAN, unlike the real metal; the moments lower that metal by about 10 meV per Pd atom) and diamond Ge.", "In its magnetic order, a distortion strains the crystal by up to 0.4%, which is averaged out in the structure that is given."]}, "run_times": {"relaxation_and_ground_state": ["The learned potential PET-OMat, first guess at the structure, which DFT may not use (5 atoms): 9 s on 4 vCPUs (Intel Xeon).", "r²SCAN single point, 7 runs: from 8 s (5 atoms, 512 k-points, light settings) to 25 s (10 atoms, 256 k-points, spin-polarised, light settings) on 4 vCPUs (AMD EPYC), summing to 1.7 min.", "r²SCAN single point, 2 runs (10 atoms, spin-polarised): 23 s (560 k-points) and 24 s (256 k-points, light settings) on 16 vCPUs (AMD EPYC).", "r²SCAN relaxation (5 atoms, 512 k-points, spin-polarised, 6 steps): 28 s on 4 vCPUs (AMD EPYC).", "r²SCAN relaxation, 2 runs (spin-polarised): 11 s (5 atoms, 972 k-points, 4 steps) and 25 s (10 atoms, 240 k-points, 5 steps) on 16 vCPUs (AMD EPYC).", "r²SCAN single point (10 atoms, 288 k-points, spin-polarised, light settings): 28 s on 16 vCPUs (AMD EPYC).", "r²SCAN single point with band energies (10 atoms, 560 k-points, bands at 207 k-points, spin-polarised): 44 s on 16 vCPUs (AMD EPYC).", "Together these used 51 vCPU-minutes."]}}